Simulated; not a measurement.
{"formula": "Sc2Ga", "space_group": "P6_3/mmc", "property": "magnetic ordering temperature, exchange couplings and magnons", "method": {"name": "r²SCAN linear response, with a classical Monte Carlo", "program": "The DFT code and UppASD 6.0.2"}, "notes": ["These values belong to the calculated collinear order, which may well not be the real one, and another order would have others.", "The spins are turned slightly, with all the electrons free to relax, and the energy is mapped on E = −Σ J e·e over pairs of unit vectors, so a positive J favours parallel spins.", "The Curie–Weiss temperature is much rougher than an ordering temperature, and can have the wrong sign where couplings compete.", "A coupling's neighbours are the number of such pairs that an atom of its first site has, on average.", "An element's sites are numbered as they come in the structure."], "caution": "Some of these results are doubtful; see the notes after them.", "structure": {"cell": {"a": 4.799, "c": 6.116}, "sites": [["Sc", "2a", 0, 0, 0], ["Sc", "2c", "1/3", "2/3", 0.25], ["Ga", "2d", "1/3", "2/3", 0.75]], "relaxed_in": "r²SCAN", "starting_structure": "a calculated one from the Open Quantum Materials Database"}, "values": {"curie_temperature_K": 179, "mean_field_temperature_K": 257, "curie_weiss_temperature_K": 257, "model_keeps_the_order": true, "magnon_bandwidth_meV": 278, "mean_spins_with_what_they_induce_μB": {"Sc1": 0.91}, "chief_couplings": [{"pair": "Sc1–Sc1", "distance_Å": 3.06, "neighbours": 2, "J_meV": 21.0}, {"pair": "Sc1–Sc1", "distance_Å": 4.8, "neighbours": 6, "J_meV": 4.0}, {"pair": "Sc1–Sc1", "distance_Å": 5.69, "neighbours": 12, "J_meV": 1.0}, {"pair": "Sc1–Sc1", "distance_Å": 6.12, "neighbours": 2, "J_meV": -6.2}, {"pair": "Sc1–Sc1", "distance_Å": 7.77, "neighbours": 12, "J_meV": -0.5}, {"pair": "Sc1–Sc1", "distance_Å": 8.31, "neighbours": 6, "J_meV": 0.7}, {"pair": "Sc1–Sc1", "distance_Å": 9.17, "neighbours": 2, "J_meV": 2.1}]}, "ground_state": {"method": "r²SCAN", "program": "dft", "energy_above_hull_meV_per_atom": 0, "magnetic_order": "ferromagnetic", "kind_of_order_is_decided_in_this_method": false}, "notes_on_the_results": {"notes": ["In this calculation it is a metal. The moment on Sc2 (0.36 μB) counts as induced, and not as a spin. Induced moments are by Hirshfeld's partitioning.", "All of one atom's couplings add up to: Sc1 +66.5 meV. The model fades them out between 12 and 24 Å, and each sum is of the faded ones, though the chief couplings are given whole.", "In the model this order is stable against every small turn, so no spiral, canting or other order lies lower.", "Moments this small change their size as they turn, which the model leaves out, so the temperatures may be wrong by a factor of two or more. Couplings that oppose this order cancel 32% of those that favour it. The Monte Carlo's figure is sensitive to errors in that share.", "The magnons are from linear spin-wave theory without anisotropy, and the stiffness D of ħω = Dq² is 512 meV Å². That is an exchange stiffness A of 3.0 pJ/m. But the long waves depend too much on distant couplings for that to be given as a value. The higher magnons would be broadened by the electrons' spin flips. The model holds these small moments at a fixed size, so its magnons may be far off.", "The response is on a k-mesh of 432 points, with a smearing of 0.1 eV.", "A metal's distant couplings converge slowly. In our test on 142 metals of up to 16 atoms, by the force theorem, a k-mesh 1.5 times as fine, with the couplings faded out by 36 Å, changed the mean-field temperature by a median 1%. It changed those stiffnesses and magnon speeds that we would give as values by a median 3%, and one in ten by over 14%, and it reversed the order's stability against small turns in 9 of the metals.", "The remaining notes are on the crystal's structure and ground state.", "The crystal's relaxation began in space group Pnma with 12 atoms in the primitive cell, and ended within 0.03 Å of the higher symmetry of space group P6_3/mmc.", "The magnetic order is undecided, since the lowest states are too close to rank with confidence. DFT often gives a metal weak moments that the real one lacks, so this one's may not be real."]}, "run_times": {"this_property": ["r²SCAN single point (12 atoms, 72 k-points, spin-polarised, light settings): 13 s on 4 vCPUs (AMD EPYC).", "r²SCAN single point with exchange couplings (12 atoms, 432 k-points, spin-polarised): 6.4 min on 16 vCPUs (Intel Xeon).", "UppASD, classical Heisenberg Monte Carlo temperature scan with the model's ground state and spin waves (4 spins and 1,888 couplings per cell, supercells of some thousands of spins): 9.1 min on 2 vCPUs (Intel Xeon).", "Together these used 2.0 vCPU-hours."]}}